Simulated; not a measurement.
{"formula": "VSiTe3", "space_group": "P-1", "property": "relaxed structure and formation energy", "method": {"name": "r²SCAN+rVV10", "program": "dft", "known_error": "On layered crystals in our tests, it missed measured formation enthalpies by 0.08 eV per atom and volumes by 1.9% on average. Its competing phases and elements may have used any of our builds. Put on one zero, their energies agreed within 0.13 meV per atom in nine of ten, but about one magnetic run in fifty ended in another state."}, "notes": ["A learned potential took the relaxation's first steps, and DFT finished it. No distortion of lower symmetry was looked for, except any that an order of spins or orbitals brings, so the crystal may be unstable against one.", "The values with spin–orbit coupling rest on a further run, with no atom moved and the spins started along c. All the others leave it out.", "The hull is built from a list of measured and predicted phases of these elements, in the same method. Most of those were relaxed by a learned potential and then loosely by DFT, which in a few left the potential's cell as it was.", "In our tests the cohesive energies of 22 transition metals missed by 0.4 eV per atom on average, and a compound carries its elements' errors in proportion.", "The states at the Fermi level are averaged over about 0.1 eV.", "A label such as Te1 counts that element's sites, in the structure's order.", "The formation energy is relative to bcc V, diamond Si and trigonal Te.", "r²SCAN+rVV10 can give a metal moments that are too large, or that the real one lacks, and can choose the wrong order."], "caution": "Some of these results are doubtful; see the notes after them.", "values": {"formation_energy_eV_per_atom": -0.339, "energy_above_hull_meV_per_atom": 25, "cohesive_energy_eV_per_atom": 3.79, "band_gap_eV": 0.0, "states_at_fermi_level_per_eV_per_atom": 0.31, "unenhanced_sommerfeld_coefficient_mJ_per_K2_per_mol_of_atoms": 0.73, "density_g_per_cm3": 5.56, "volume_Å3_per_atom": 27.56, "magnetic_order": "ferromagnetic", "kind_of_order_is_decided_in_this_method": false, "net_moment_μB_per_formula_unit": 2.02, "formation_energy_with_spin_orbit_eV_per_atom": -0.333, "band_gap_with_spin_orbit_eV": 0.0, "states_at_fermi_level_with_spin_orbit_per_eV_per_atom": 0.37, "dimensions_of_bonding": 2, "is_polar": false, "nearest_neighbours_Å": {"Si–Si": 2.28, "Si–Te": 2.5, "V–Te": 2.75}, "neighbours": {"V": "6 Te at 2.75 to 2.86 Å [VTe₆ octahedron, angles 84 to 99°]", "Si": "1 Si at 2.28 Å and 3 Te (2 at 2.50 and 1 at 2.53 Å) [SiTe₃, with angles of 115°]", "Te1": "1 Si at 2.50 Å and 2 V at 2.82 and 2.85 Å", "Te2": "1 Si at 2.53 Å and 2 V at 2.75 and 2.76 Å", "Te3": "1 Si at 2.50 Å and 2 V at 2.80 and 2.86 Å"}, "shortest_distances_of_other_pairs_Å": {"V–V": 3.65}, "lowest_mixture_of_other_formulas": [{"formula": "VTe2", "space_group": "Pa-3", "share_of_atoms": 0.54, "formation_energy_eV_per_atom": -0.547, "structure_is_by_analogy": true}, {"formula": "Si2Te3", "space_group": "P1", "share_of_atoms": 0.4, "formation_energy_eV_per_atom": -0.097, "structure_is_from": "our own calculations"}, {"formula": "VSi2", "space_group": "P6_222", "share_of_atoms": 0.06, "formation_energy_eV_per_atom": -0.493, "structure_is_from": "the Materials Project"}], "energy_above_that_mixture_meV_per_atom": 25}, "structure": {"cell": {"a": 6.815, "b": 6.821, "c": 7.806, "alpha": 64.31, "beta": 64.74, "gamma": 61.28}, "sites": [["V", "2i", 0.1554, 0.154, 0.0022], ["Si", "2i", 0.4419, 0.4454, 0.1684], ["Te", "2i", 0.0584, 0.4156, 0.2503], ["Te", "2i", 0.2373, 0.9394, 0.7358], ["Te", "2i", 0.4198, 0.7732, 0.25]], "relaxed_in": "r²SCAN+rVV10", "before_relaxation": {"source": "a calculated one from the Alexandria database", "space_group": "R-3", "cell": {"a": 6.842, "c": 22.005}, "sites": [["V", "6c", 0, 0, 0.1663], ["Si", "6c", 0, 0, 0.4481], ["Te", "18f", 0.0006, 0.3585, 0.4198]]}}, "notes_on_the_results": {"notes": ["The crystal's relaxation began in space group R-3 with 10 atoms in the primitive cell, and didn't keep that symmetry.", "Through its 6 Te, V shares edges with 3 V, and corners with 6 Si. Through its 3 Te, Si shares corners with 6 V.", "The strongest bonds, judged by their lengths, form layers, and the shortest contact between those is Te–Te at 3.94 Å.", "Another structure of this formula, one built by analogy with a form of CrSiTe₃, in space group R-3, lies 1 meV per atom above the crystal, which counts as a tie, and has nearly the same volume.", "The magnetic order is undecided, since the lowest states are too close to rank with confidence."]}, "run_times": {"relaxation_and_ground_state": ["The learned potential PET-OMat, first guess at the structure, which DFT may not use (10 atoms): 16 s on 4 vCPUs (AMD EPYC).", "r²SCAN+rVV10 single point (10 atoms, 36 k-points, spin-polarised): 11 s on 4 vCPUs (AMD EPYC).", "r²SCAN+rVV10 single point, 20 runs: from 6 s (10 atoms, 196 k-points, light settings) to 53 s (10 atoms, 392 k-points, spin-polarised) on 16 vCPUs (AMD EPYC), summing to 7.3 min.", "r²SCAN+rVV10 relaxation, 14 runs (spin-polarised): from 13 s (10 atoms, 196 k-points, 2 steps) to 2.0 min (20 atoms, 90 k-points, 7 steps) on 16 vCPUs (AMD EPYC), summing to 14 min.", "r²SCAN+rVV10 single point with band energies, 4 runs (10 atoms, 392 k-points, spin-polarised): from 39 s (bands at 15 k-points) to 66 s (bands at 454 k-points) on 16 vCPUs (AMD EPYC), summing to 3.4 min.", "r²SCAN+rVV10 single point with density of states (10 atoms, 100 k-points, 800-point k-mesh for the density of states, spin-polarised): 31 s on 16 vCPUs (AMD EPYC).", "r²SCAN+rVV10+SOC single point with density of states (10 atoms, 100 k-points, 800-point k-mesh for the density of states): 2.1 min on 16 vCPUs (AMD EPYC).", "Together these used 7.3 vCPU-hours."]}}